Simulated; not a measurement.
{"material": "amorphous Hf₄₂Al₂₅La₂₁Zr₁₂ oxide", "nominal_atomic_percent": {"Al": 9.03, "Hf": 15.16, "La": 7.58, "O": 63.9, "Zr": 4.33}, "how_its_cells_were_made": "The learned potential PET-MAD-S 1.6 cooled 6 melts of about 99 atoms (starting temperature 4400 to 4500 K) at 96 to 99 K/ps, with its pressure corrected to DFT's, to 45% of their starting temperature, and then to 300 K in a few ps. VASP, in r²SCAN+rVV10 without spin, then relaxed each glass's atoms and volume at 0 K. Springs kept the hot anions from pairing. So fast a quench leaves more disorder than a real glass has, and the composition may really crystallise or unmix.", "cell": "Number 4 of 6. One cell's values scatter about the glass's.", "atoms_in_the_cell": {"Al": 9, "Hf": 15, "La": 7, "O": 62, "Zr": 4}, "structure": {"method": "A learned potential's quench, last relaxed in r²SCAN+rVV10 by our DFT code.", "cubic_cell_side_angstrom": 10.776, "positions_angstrom": {"Al": [[9.94, 9.15, 2.23], [8.99, 7.16, 7.72], [0.94, 2.77, 3.79], [6.61, 5.03, 8.31], [10.55, 2.38, 6.41], [3.97, 8.89, 6.99], [3.47, 1.48, 2.23], [9.28, 1.27, 8.89], [1.02, 8.32, 0.6]], "Hf": [[5.61, 3.88, 0.64], [7.92, 7.85, 4.28], [0.26, 5.68, 4.5], [2.01, 8.28, 3.82], [1.47, 7.1, 7.15], [5.36, 10.44, 5.03], [2.74, 2.74, 9.93], [1.0, 10.56, 8.67], [4.78, 6.91, 4.82], [2.84, 4.14, 7.0], [2.47, 0.97, 5.44], [10.45, 9.88, 5.89], [3.7, 10.15, 10.27], [6.42, 0.76, 0.28], [0.09, 1.45, 1.1]], "La": [[7.28, 9.73, 7.91], [10.48, 4.5, 9.43], [7.95, 7.29, 0.38], [8.76, 4.16, 1.98], [8.37, 0.94, 3.68], [5.14, 3.38, 4.38], [5.54, 2.06, 8.04]], "O": [[1.66, 4.05, 0.3], [0.94, 6.71, 2.85], [6.81, 9.78, 3.83], [8.21, 5.57, 7.67], [3.81, 10.54, 6.46], [1.54, 3.26, 8.37], [2.2, 1.44, 0.84], [2.0, 6.88, 0.33], [3.44, 6.62, 3.27], [7.66, 1.01, 9.45], [4.45, 0.1, 1.38], [1.34, 2.75, 5.51], [0.59, 7.59, 5.23], [5.65, 6.37, 8.93], [1.75, 9.47, 10.26], [6.86, 9.76, 1.06], [4.41, 8.34, 0.43], [5.45, 10.53, 9.38], [6.59, 0.69, 6.18], [4.11, 5.29, 0.46], [1.03, 0.82, 6.91], [4.13, 5.15, 5.57], [9.59, 10.57, 7.86], [9.39, 5.58, 0.32], [4.79, 2.08, 10.47], [6.71, 6.25, 5.25], [4.15, 3.17, 2.17], [9.75, 2.84, 0.3], [9.81, 1.04, 5.43], [1.3, 4.36, 3.25], [2.72, 6.0, 8.28], [10.29, 2.38, 2.89], [1.1, 9.16, 2.23], [8.69, 7.87, 2.49], [5.56, 8.62, 6.19], [9.05, 6.02, 4.33], [1.4, 5.34, 6.13], [0.91, 9.01, 7.42], [8.17, 8.02, 8.97], [6.91, 2.28, 1.49], [9.95, 3.94, 5.5], [10.66, 0.83, 9.93], [3.81, 2.48, 6.22], [8.78, 8.29, 6.31], [9.62, 2.65, 7.9], [9.61, 0.09, 1.8], [10.59, 6.61, 8.13], [4.01, 3.73, 8.63], [6.63, 3.89, 9.65], [10.09, 8.47, 0.53], [4.47, 1.09, 3.93], [7.47, 3.32, 4.25], [3.13, 7.76, 5.93], [2.1, 1.52, 3.43], [9.53, 9.48, 4.1], [1.48, 10.02, 4.86], [6.43, 3.93, 6.87], [2.78, 0.79, 9.05], [6.79, 5.17, 1.52], [3.64, 8.62, 8.66], [6.1, 7.43, 3.19], [4.03, 9.11, 3.79]], "Zr": [[3.91, 6.75, 9.78], [8.02, 4.65, 5.67], [2.35, 5.44, 1.74], [5.32, 8.96, 2.15]]}}, "density": {"method": "The volume that VASP's r²SCAN+rVV10 gave after the learned potential's quench.", "known_error": "It was 4% from the measured density (root mean square) in 45 oxide glasses and dense films.", "g_per_cm3": 6.97}, "thermal_conductivity": {"method": "Calculated by the harmonic theory of Allen and Feldman, in r²SCAN+rVV10 without spin, by our plane-wave PAW DFT code. That relaxed the cell's atoms again at its volume, to 0.003 eV/Å, and found its force constants by perturbation theory, at 500 eV and Γ. They were interpolated to 4×4×4 wavevectors, with the long-ranged forces of the Born charges. A mode's diffusivity sums its couplings to the others by the heat flux, and we gave that sum's delta function a Gaussian's standard deviation of 1.2 meV, which is four spacings of the lower half of the modes. The modes have Bose–Einstein statistics, and the structure is frozen at every temperature. Anharmonicity, the long free paths of sound waves, any electrons' heat and a film's interfaces are left out.", "known_error": "It usually reads low, and it failed its check on films. For about 55 bulk oxide glasses at room temperature, it gave a median 0.8 of the measured value, and 0.65 to 1.1 for eight in ten. About a quarter of those were measured as diffusivities, which we multiplied by our own heat capacities. For 19 oxide and nitride films the median was 0.8 too, but that range was 0.5 to 1.6, and it predicted the changes between one laboratory's films no better than assuming none. In–Zn and In–Ga–Zn oxides read 0.45 to 0.75, and no oxide of Hf or Zr could be checked. Other temperatures are nearly unchecked, and the cold values can be much lower still, as Si₃N₄'s was at 100 K.", "cautions": ["Some of these results are doubtful; see the notes after them."], "at_300_k_w_per_m_k": 0.831, "along_x_y_and_z_at_300_k_w_per_m_k": [0.796, 0.859, 0.838], "by_temperature_w_per_m_k": {"100 K": 0.397, "150 K": 0.558, "200 K": 0.679, "250 K": 0.768, "300 K": 0.831, "400 K": 0.91, "500 K": 0.954, "600 K": 0.981}, "notes_on_the_results": {"cautions": ["In this cell, some interpolated modes away from Γ are imaginary, and are left out."]}}, "dielectric_response": {"method": "Perturbation theory in r²SCAN+rVV10 by our DFT code, on a shifted 2×2×2 mesh, with the ions' part from the harmonic modes at Γ. One soft mode can dominate that part in a cell.", "known_error": "These weren't themselves checked against measurements. In 356 oxide cells both constants were a median 2% above those of a method in VASP, whose static constant erred by about 25% against measured oxides. That one was 1.6 to 1.8 times too high for five of nine films with much La or Zr, and only 0.4 to 0.6 of the four highest measured constants, those of Nb₂O₅, SrTa₂O₆, LaLuO₃ and a bismuth borate.", "electronic_dielectric_constant": 4.03, "static_dielectric_constant": 19.1, "mean_born_charges_e": {"Al": 2.94, "Hf": 4.81, "La": 4.16, "O": -2.38, "Zr": 5.02}}, "run_times": ["r²SCAN+rVV10 relaxation, perturbation theory with a field and Allen–Feldman sums in our DFT code (97 atoms): 639 s on 16 vCPUs (AMD EPYC)."]}